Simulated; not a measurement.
{"formula": "Mn2Ir", "space_group": "Pnma", "property": "Mössbauer parameters", "of": {"nucleus": "193Ir"}, "method": {"name": "r²SCAN", "program": "dft", "known_error": "These runs use the DFT code's usual PAW data, as the ground state did."}, "notes": ["The hyperfine field rests on the calculated magnetic order, leaves out its orbital and dipolar parts, which can be as large, and isn't given as a value. It has hardly been tested at this nucleus, and may be several times off.", "Spin–orbit coupling is left out, which can move the gradients at and beside Ir. In our tests it moved some heavy elements' by next to nothing, and Bi's in Bi₂Se₃ by over half.", "The gradients are those of the magnetic state, whose order, uneven filling of the orbitals or slight distortion can give a site a gradient or an asymmetry that the structure's symmetry forbids.", "The remaining notes are on the crystal's structure and ground state.", "A non-collinear magnetic order, of which none was calculated, may be lower.", "r²SCAN can give a metal moments that are too large, or that the real one lacks, and can choose the wrong order.", "r²SCAN's large moments on Mn made several metals' volumes over 5% too large in our tests."], "values": {"sites": {"Ir": {"isomer_shift_mm_per_s": 0.83, "quadrupole_splitting_mm_per_s": 1.65, "Vzz_1e21_V_per_m2": 10.5, "asymmetry": 0.36, "Vzz_axis": "towards a neighbouring Mn", "contact_hyperfine_field_T": null}}}, "structure": {"cell": {"a": 4.805, "b": 4.312, "c": 8.176}, "sites": [["Mn", "4c", 0.1789, 0.25, 0.017], ["Mn", "4c", 0.135, 0.25, 0.6717], ["Ir", "4c", 0.1959, 0.25, 0.34]], "relaxed_in": "r²SCAN", "starting_structure": "a calculated one from the Alexandria database"}, "ground_state": {"method": "r²SCAN", "program": "dft", "energy_above_hull_meV_per_atom": null, "magnetic_order": "antiferromagnetic"}, "notes_on_the_results": {"notes": ["The parameters are for atoms at rest. Velocities are for the γ ray of 73 keV. The splitting has the sign of eQVzz, for the ground level's tabulated quadrupole moment Q of +751 mb (Stone, IAEA, INDC(NDS)-0833, 2021).", "At Ir the calculation gives a contact hyperfine field of size 51.3 T.", "By Löwdin's projections in the DFT code, Ir's d orbitals hold 8.21 electrons, and dxy + dx²−y² − (dxz + dyz)/2 − dz² is +0.02, with z along the axis of Vzz. These counts move charge from anions to cations, so they compare only between sites with like neighbours, and to about 0.03 electron. A positive imbalance makes Vzz more positive, but uneven p orbitals, which aren't counted, often outweigh it.", "The isomer shift is against Ir metal, from the density at the nucleus by a straight line that is fitted to the measured shifts of 7 sites. So few sites make the known error itself unsure, and five of them are complex ions, which we calculated in salts of our own choice.", "The remaining notes are on the crystal's structure and ground state.", "We don't give the energy above the hull, which is in doubt."]}, "run_times": {"this_property": ["r²SCAN single point with electric field gradients (12 atoms, 1,100 k-points, spin-polarised): 2.6 min on 16 vCPUs (Intel Xeon).", "r²SCAN single point with electric field gradients on a coarser k-mesh as a check (12 atoms, 480 k-points, spin-polarised): 4.0 min on 4 vCPUs (Intel Xeon).", "r²SCAN single point (12 atoms, 480 k-points, spin-polarised): 80 s on 16 vCPUs (Intel Xeon).", "Together these used 78 vCPU-minutes."]}}